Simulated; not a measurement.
{"formula": "Cu2MnSnSe4", "space_group": "I-42m", "property": "electronic permittivity and Born charges", "method": {"name": "HSE06 perturbation theory, with the ions held, on the structure from r²SCAN, in its magnetic order and averaged over that order's domains", "program": "dft", "known_error": "In our tests of HSE06 on 15 magnetic insulators, beside four in which it gave no value or didn't finish, the electronic permittivity was typically 6% from the measured one, and no crystal's mean error was much over 10%, except in two compounds of Eu, whose values were 20 and 51% too high."}, "notes": ["The structure's stability wasn't tested in HSE06.", "The values leave out spin–orbit coupling.", "The remaining notes are on the crystal's structure and ground state.", "r²SCAN can choose the wrong magnetic order, or give one to a crystal that really has none."], "caution": "Some of these results are doubtful; see the notes after them.", "structure": {"cell": {"a": 5.764, "c": 11.408}, "sites": [["Cu", "4d", 0, 0.5, 0.25], ["Mn", "2a", 0, 0, 0], ["Sn", "2b", 0, 0, 0.5], ["Se", "8i", 0.2468, 0.2468, 0.1362]], "relaxed_in": "r²SCAN", "starting_structure": "a calculated one from the Materials Project"}, "values": {"electronic_permittivity": null, "refractive_index": null, "principal_refractive_indices": null, "birefringence": null, "reflectance_below_the_gap": null, "electronic_polarisability_Å3_per_formula_unit": null, "electronic_permittivity_tensor": null, "born_charges_e": null}, "ground_state": {"method": "r²SCAN", "program": "dft", "energy_above_hull_meV_per_atom": 12, "magnetic_order": "antiferromagnetic"}, "notes_on_the_results": {"notes": ["The numbers that follow are only as calculated, and are too unsure to count as results. The response to a field didn't converge with the k-points of our usual mesh, and a run on a finer one gave no result.", "Electronic permittivity ε∞, with the ions held: 7.55 in the plane of a and b and 8.28 along c, with a mean of 7.79. Well below the gap and above the vibrations, the mean gives a refractive index of 2.791, and the birefringence is 0.131, with the higher index for a field along c.", "Born charges in e, as means over directions: Cu +0.95, Mn +1.99 (principal values +1.57, +2.20 and +2.20), Sn +2.92, Se −1.70 (principal values −2.30, −1.57 and −1.23).", "Where the gap without exact exchange is narrow or closed, as it is here, HSE06's electronic permittivity can be far off.", "The remaining notes are on the crystal's structure and ground state.", "The ground state's band edges weren't searched for again with spin–orbit coupling, so its gap with that may be too wide.", "Calculated moments can open a gap as narrow as this crystal's in one that is really a metal, as r²SCAN's do in TaSe₂, though a real gap may also be wider."]}, "run_times": {"this_property": ["HSE06 single point (16 atoms, 24 k-points, spin-polarised): 78 s on 16 vCPUs (AMD EPYC).", "HSE06 DFPT permittivity and Born charges with their ground state (16 atoms, 24 k-points, spin-polarised): 52 min on 32 vCPUs (AMD EPYC).", "PBEsol+U single point, 4 runs (16 atoms, spin-polarised): from 16 s (25 k-points, light settings) to 33 s (30 k-points) on 4 vCPUs (AMD EPYC), summing to 92 s.", "PBEsol+U single point (16 atoms, 288 k-points, spin-polarised): 82 s on 16 vCPUs (AMD EPYC).", "PBEsol+U search for the lowest filling of the orbitals, 2 runs (16 atoms, 15 k-points, spin-polarised, light settings): 16 to 64 s each on 4 vCPUs (AMD EPYC).", "PBEsol+U single point with band energies, 3 runs (16 atoms, 288 k-points, spin-polarised): from 43 s (bands at 6 k-points) to 1.7 min (bands at 182 k-points) on 16 vCPUs (AMD EPYC), summing to 3.2 min.", "HSE06 DFPT permittivity and Born charges with their ground state, unfinished (16 atoms, 98 k-points, spin-polarised): 10 h on 32 vCPUs (AMD EPYC).", "Together these used 350 vCPU-hours."]}}